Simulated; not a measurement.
{"formula": "Eu2FeSbO7", "space_group": "Imma", "property": "relaxed structure and formation energy", "method": {"name": "r²SCAN+U (U = 2.5 eV on Fe)", "program": "dft", "known_error": "On oxides and halides with a U in our tests, it missed measured formation enthalpies by 0.03 eV per atom and volumes by 1% on average. Its competing phases and elements may have used any of our builds. Put on one zero, their energies agreed within 0.13 meV per atom in nine of ten, but about one magnetic run in fifty ended in another state."}, "notes": ["A learned potential took the relaxation's first steps, and DFT finished it. No distortion of lower symmetry was looked for, except any that an order of spins or orbitals brings, so the crystal may be unstable against one.", "The values with spin–orbit coupling rest on a further run, with no atom moved and the spins started along c. All the others leave it out.", "The hull is built from a list of measured and predicted phases of these elements, in the same method. Most of those were relaxed by a learned potential and then loosely by DFT, which in a few left the potential's cell as it was.", "The energies of the metals with a U, and of O₂, F₂ and Cl₂, each have a shift that is fitted to measured formation enthalpies.", "A label such as Eu1 counts that element's sites, in the structure's order.", "Our list of phases has no other structure of this formula, so none was compared.", "r²SCAN puts Eu's filled 4f levels too high, which narrows the gap of a compound of divalent Eu or closes it, and its volume can be 5% too small. It also binds trivalent Eu too weakly, by about 0.6 eV for each Eu atom beyond its usual error, in our test against measurement.", "Beside the open 4f shell of trivalent Ce, Eu or Yb, the gap in r²SCAN+U usually opens at the 4f levels, and was 4 to 8 times too narrow in our tests on five oxides.", "r²SCAN+U can choose the wrong magnetic order, or give one to a crystal that really has none."], "caution": "Some of these results are doubtful; see the notes after them.", "values": {"formation_energy_eV_per_atom": -2.501, "energy_above_hull_meV_per_atom": 0, "band_gap_eV": 0.14, "gap_is_direct": false, "least_direct_gap_eV": 0.23, "density_g_per_cm3": 7.11, "volume_Å3_per_atom": 12.6, "magnetic_order": "ferrimagnetic", "kind_of_order_is_decided_in_this_method": true, "net_moment_μB_per_formula_unit": 12.0, "formation_energy_with_spin_orbit_eV_per_atom": -2.509, "band_gap_with_spin_orbit_eV": 0.18, "dimensions_of_bonding": 3, "is_polar": false, "nearest_neighbours_Å": {"Sb–O": 1.97, "Fe–O": 2.02, "Eu–O": 2.22}, "neighbours": {"Eu1": "8 O (2 at 2.27, 2 at 2.51 and 4 at 2.55 Å)", "Eu2": "8 O (2 at 2.22, 4 at 2.52 and 2 at 2.56 Å, the nearest two 180° apart)", "Fe": "6 O (2 at 2.02 and 4 at 2.05 Å) [FeO₆ octahedron, angles 81 to 99°]", "Sb": "6 O (4 at 1.97 and 2 at 2.01 Å) [SbO₆ octahedron, angles 83 to 97°]", "O1": "4 Eu (2 at 2.22 and 2 at 2.27 Å)", "O2": "2 Sb at 2.01 Å (134° apart) and 2 Eu at 2.56 Å", "O3": "2 Fe at 2.02 Å (128° apart) and 2 Eu at 2.51 Å", "O4": "1 Sb at 1.97 Å, 1 Fe at 2.05 Å (Sb–O–Fe 131°) and 2 Eu at 2.52 and 2.55 Å"}, "shortest_distances_of_other_pairs_Å": {"Eu–Eu": 3.63, "Eu–Sb": 3.63, "Fe–Fe": 3.63, "Eu–Fe": 3.66, "Fe–Sb": 3.66, "Sb–Sb": 3.69}, "lowest_mixture_of_other_formulas": [{"formula": "Eu3SbO7", "space_group": "Cmcm", "share_of_atoms": 0.5, "formation_energy_eV_per_atom": -2.865, "structure_is_from": "the Materials Project"}, {"formula": "EuSbO4", "space_group": "P2_1/c", "share_of_atoms": 0.273, "formation_energy_eV_per_atom": -2.427, "structure_is_from": "the Materials Project"}, {"formula": "Fe2O3", "space_group": "R-3c", "share_of_atoms": 0.227, "formation_energy_eV_per_atom": -1.703, "structure_is_from": "the Materials Project"}], "energy_above_that_mixture_meV_per_atom": -20}, "structure": {"cell": {"a": 7.268, "b": 7.387, "c": 10.327}, "sites": [["Eu", "4a", 0, 0, 0], ["Eu", "4c", 0.25, 0.25, 0.25], ["Fe", "4d", 0.25, 0.25, 0.75], ["Sb", "4b", 0, 0, 0.5], ["O", "4e", 0, 0.25, 0.1271], ["O", "4e", 0, 0.25, 0.4242], ["O", "4e", 0, 0.25, 0.8349], ["O", "16j", 0.2007, 0.0395, 0.6252]], "relaxed_in": "r²SCAN+U (U = 2.5 eV on Fe)", "before_relaxation": {"source": "a calculated one from the Materials Project", "space_group": "Imma", "cell": {"a": 7.34, "b": 7.458, "c": 10.469}, "sites": [["Eu", "4a", 0, 0, 0], ["Eu", "4c", 0.25, 0.25, 0.25], ["Fe", "4d", 0.25, 0.25, 0.75], ["Sb", "4b", 0, 0, 0.5], ["O", "4e", 0, 0.25, 0.1255], ["O", "4e", 0, 0.25, 0.4218], ["O", "4e", 0, 0.25, 0.829], ["O", "16j", 0.2016, 0.0444, 0.6243]]}}, "notes_on_the_results": {"notes": ["Through its 8 O, Eu1 shares edges with 6 Eu, 4 Fe and 2 Sb. Through its 8 O, Eu2 shares edges with 6 Eu, 2 Fe and 4 Sb. Through its 6 O, Fe shares edges with 6 Eu, and corners with 2 Fe (Fe–O–Fe 128°) and 4 Sb. Through its 6 O, Sb shares edges with 6 Eu, and corners with 4 Fe and 2 Sb (Sb–O–Sb 134°).", "The formation energy is relative to distorted bcc Eu (antiferromagnetic in r²SCAN), Fe's fitted energy, rhombohedral Sb and O₂'s fitted energy.", "Its Eu has a moment of about 6 μB, which marks it as trivalent, or nearly so. The real trivalent ion has no moment in its ground state, since its orbital moment, which is left out here, cancels its spin. r²SCAN+U also puts its one empty majority-spin 4f level at or just above the Fermi level, which closes any real gap or makes it far too narrow.", "In its magnetic order, a distortion shifts atoms by up to 0.01 Å, which is averaged out in the structure that is given.", "Occupations of the d shells' natural orbitals, out of 1 for each spin, with U = 2.5 eV on Fe: Fe, majority 1.00 × 3, 0.99, 0.98 and minority 0.29, 0.23, 0.09 × 2, 0.06.", "The electrons with a U may settle in several states, and this is the lowest that a search found in this cell.", "The band gap is indirect, from the zone-boundary point k = (0.5, 0.5, 0) to Γ. Both edges of the gap belong to the majority spin. The least direct gap within one spin lies at the zone-boundary point k = (0.5, 0, 0.5). Here k is in the reciprocal axes of the conventional cell.", "Spin–orbit coupling changes the gap by at most a third, and on average narrows the direct gaps by under a third of the least one, so the bands are taken not to be inverted by it."]}, "run_times": {"relaxation_and_ground_state": ["The learned potential PET-OMat, first guess at the structure, which DFT may not use (22 atoms): 8 s on 4 vCPUs (AMD EPYC).", "r²SCAN+U single point, 15 runs (22 atoms, spin-polarised): from 16 s (24 k-points, light settings) to 1.8 min (48 k-points) on 4 vCPUs (Intel Xeon), summing to 11 min.", "r²SCAN+U single point, 30 runs (spin-polarised): from 6 s (22 atoms, 72 k-points, light settings) to 4.8 min (44 atoms, 192 k-points) on 16 vCPUs, summing to 16 min.", "r²SCAN+U search for the lowest filling of the orbitals, 3 runs (22 atoms, 2×2×2 k-mesh, spin-polarised, light settings): 2.2 to 3.6 min each on 4 vCPUs (Intel Xeon), summing to 8.9 min.", "r²SCAN+U relaxation, 4 runs (spin-polarised): from 39 s (22 atoms, 72 k-points, 5 steps) to 2.9 min (22 atoms, 144 k-points, 9 steps) on 16 vCPUs (Intel Xeon), summing to 6.2 min.", "r²SCAN+U single point with band energies, 3 runs (22 atoms, spin-polarised): from 16 s (48 k-points, bands at 15 k-points) to 1.8 min (384 k-points, bands at 85 k-points) on 16 vCPUs, summing to 2.7 min.", "r²SCAN+U+SOC single point with band energies, 2 runs (22 atoms, 48 k-points): 31 s (with a search for the band edges over many further k-points) and 42 s (bands at 15 k-points) on 16 vCPUs.", "Together these used 8.3 vCPU-hours."]}}